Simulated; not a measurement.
{"formula": "BiOAt", "space_group": "P4/nmm", "property": "effective masses", "method": {"name": "r²SCAN+rVV10 without spin–orbit coupling or phonons, as the bare bands' conductivity masses, averaged over each edge's carriers at 300 K", "program": "The DFT code and BoltzTraP2 26.3.1", "known_error": "In our tests on two lead chalcogenides, of whose gaps spin–orbit coupling takes much, masses without it were about four times the measured ones or more."}, "notes": ["A carrier's mass is the harmonic mean over directions.", "The distance to the next band is the least at one k-point, among the states within 0.1 eV of the edge.", "Coordinates of k are in the reciprocal axes of the conventional cell.", "The remaining notes are on the crystal's structure and ground state.", "Nearly all the compounds of At from which the hull is built are copies of like elements' compounds, so a missing competing phase is likelier than usual.", "Spin–orbit coupling, left out unless a result names it, is strong in At. In our r²SCAN tests it raised four astatides' formation energies by 0.2 eV per At atom, lowered KAtF₄'s by as much, and narrowed the astatides' gaps by up to 0.9 eV.", "The ground state's two gaps alone don't show whether spin–orbit coupling has inverted the bands.", "The gap in r²SCAN+rVV10 is typically 20 to 30% too narrow, by our tests.", "With spin–orbit coupling a gap in r²SCAN+rVV10 is usually too narrow, unless the bands are inverted, so it needn't be nearer the real one than the gap without."], "caution": "Some of these results are doubtful; see the notes after them.", "values": {"electron_mass_mₑ": 0.22, "electron_masses_by_direction_mₑ": {"in the ab plane": 0.15, "along c": 3.1}, "electron_density_of_states_mass_mₑ": 0.47, "effective_density_of_conduction_states_at_300_K_per_cm3": 8.1e+18, "conduction_bottom_at": "Γ", "distance_to_the_next_conduction_band_eV": 0.5, "hole_mass_mₑ": 0.53, "hole_masses_by_direction_mₑ": {"in the ab plane": 0.36, "along c": 8.8}, "hole_density_of_states_mass_mₑ": 3.0, "effective_density_of_valence_states_at_300_K_per_cm3": 1.3e+20, "valence_top_at": "near k = (0.42, 0, 0.45)", "distance_to_the_next_valence_band_eV": 0.0}, "structure": {"origin_choice": 2, "cell": {"a": 4.024, "c": 9.531}, "sites": [["Bi", "2c", 0.25, 0.25, 0.1265], ["O", "2a", 0.75, 0.25, 0], ["At", "2c", 0.25, 0.25, 0.6687]], "relaxed_in": "r²SCAN+rVV10", "starting_structure": "a guess, made by putting other elements into another crystal's structure, with its cell estimated from like compounds, by learned potentials and a fit to DFT's volumes"}, "ground_state": {"method": "r²SCAN+rVV10", "program": "dft", "energy_above_hull_meV_per_atom": 0, "magnetic_order": "none"}, "notes_on_the_results": {"notes": ["Spin–orbit coupling, which is left out, takes much of HSE06's gap, so the real masses may be far from these, and even several times lighter.", "Spin–orbit coupling may invert these bands, which would make these masses false.", "With spin–orbit coupling the conduction bottom is at a point near k = (0, 0, 0.23), so the electrons' masses may differ from these."]}, "run_times": {"this_property": ["r²SCAN+rVV10 single point with band energies, 3 runs (6 atoms, 64 k-points): from 6 s (bands at 1 k-point) to 12 s (bands at 144 k-points) on 4 vCPUs (AMD EPYC), summing to 25 s.", "r²SCAN+rVV10 single point with band energies, 4 runs (6 atoms, 64 k-points): from 6 s (bands at 320 k-points) to 11 s (bands at 252 k-points) on 16 vCPUs, summing to 31 s.", "BoltzTraP2, band interpolation and Boltzmann transport (6 atoms, 4 bands, 644 irreducible k-points): 16 s on 4 vCPUs (Intel Xeon).", "Together these used 11 vCPU-minutes."]}}